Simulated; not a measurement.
{"formula": "FeInGaO4", "space_group": "Imma", "property": "Bader charges", "method": {"name": "r²SCAN+U (U = 2.5 eV on Fe), with Bader's analysis of the density", "program": "our DFT code", "known_error": "In our tests on over 100 crystals, our DFT code's and VASP's mean charges of an element differed by 0.01 e in the median, and by about 0.3 e at most, in perchlorates, where our DFT code's match a calculation with all the electrons."}, "notes": ["A Bader charge is not an oxidation state: in a salt it's usually smaller, and in an alloy it also counts how the atoms share the space.", "Our own script averages the atoms' charges, and gives any maximum of the density on a bond between two like atoms of a non-metal or metalloid to those atoms.", "The remaining notes are on the crystal's structure and ground state.", "In our tests on oxides, the gap in r²SCAN with a U missed measured ones by 0.5 eV on average, and was about as often too wide as too narrow.", "r²SCAN+U can choose the wrong magnetic order, or give one to a crystal that really has none."], "caution": "The crystal's structure or ground state is in some doubt; see the notes after the results.", "structure": {"cell": {"a": 5.993, "b": 6.245, "c": 8.646}, "sites": [["Fe", "4c", 0.25, 0.25, 0.25], ["In", "4a", 0, 0, 0], ["Ga", "4e", 0, 0.25, 0.6308], ["O", "8h", 0, 0.0017, 0.2508], ["O", "8i", 0.2499, 0.25, 0.4988]], "relaxed_in": "r²SCAN+U (U = 2.5 eV on Fe)", "starting_structure": "a calculated one from the Alexandria database"}, "values": {"mean_charges_e": {"Fe": 1.46, "In": 1.96, "Ga": 1.92, "O": -1.33}, "mean_basin_volumes_Å3": {"Fe": 9.2, "In": 11.0, "Ga": 9.2, "O": 12.9}}, "ground_state": {"method": "r²SCAN+U", "program": "our DFT code", "energy_above_hull_meV_per_atom": 25, "magnetic_order": "antiferromagnetic"}, "notes_on_the_results": {"notes": ["The remaining notes are on the crystal's structure and ground state.", "The lowest calculated mixture of competing phases rests on the fitted energy of Fe, with which that metal's compounds are usually off by 0.1 eV for each of its atoms, and seldom by over 0.3. Alloys and other metal-rich compounds of Fe are left out in r²SCAN+U, and one of them might lower the mixture."]}, "run_times": {"this_property": ["Our DFT code, r²SCAN+U single point with Bader charges (28 atoms, 108 k-points, spin-polarised): 52 s on 16 vCPUs (AMD EPYC)."]}}